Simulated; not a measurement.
{"formula": "Mg2Al3Sn", "space_group": "R-3m", "property": "optical response and colour of a metal", "method": {"name": "r²SCAN", "program": "dft", "known_error": "In our tests on 21 metals, its reflectance near 633 nm missed the measured one by 4 percentage points in the median, but by 19 to 28 in copper, TiN and AuAl₂, and in an earlier test by 38 in VN."}, "notes": ["The spectrum is that of independent particles, without local fields or spin–orbit coupling. The free electrons' damping isn't calculated, but taken as 0.1 eV. The transitions between bands are smeared by 0.1 eV, and their lifetimes, which would smooth peaks and dips, are left out.", "A reflectance is a flat surface's at normal incidence, and the colour is that of its mirror reflection in daylight. They and ε are means over polarisations. The film is free-standing and has that mean ε, and the sunlight is AM1.5G. The sphere is far smaller than the wavelength, and a value for a range is a mean over photon energy. The dip is the lowest clear local minimum from 390 to 750 nm, and its place is only rough.", "The lowest plasmon is taken as the first energy at which ε₁ rises through zero with an ε₂ under 2, or under 5 if that zero is sharp. The strongest peak of energy loss can lie far higher. Over 8 eV ε₁ often grazes zero, so the plasmon can be many eV wide, and another zero could have counted. Its energy hasn't been tested against measurement."], "structure": {"cell": {"a": 5.319, "c": 15.052}, "sites": [["Mg", "6c", 0, 0, 0.3919], ["Al", "9d", 0.5, 0, 0.5], ["Sn", "3a", 0, 0, 0]], "relaxed_in": "r²SCAN", "starting_structure": "a guess, made by putting other elements into a known structure and scaling its cell"}, "values": {"unscreened_plasma_energy_of_free_electrons_eV": 7.54, "least_unscreened_plasma_energy_over_polarisations_eV": 7.11, "polarisation_of_plasmon_and_onset": "along c", "lowest_plasmon_eV": 13.69, "interband_onset_eV": null, "reflectance_percent": {"450 nm": 82, "550 nm": 79, "633 nm": 78, "650 nm": 78}, "permittivity_at_633_nm": {"ε1": -28, "ε2": 32}, "dip_in_reflectance": {"wavelength_nm": 590, "reflectance_percent": 78}, "interband_ε2": {"0.5 eV": 97, "0.75 eV": 78, "1 eV": 75, "1.25 eV": 50, "1.5 eV": 41, "2 eV": 30, "3 eV": 9.9, "5 eV": 2.2}, "plasmonic_quality_−ε1/ε2_at_633_nm": 0.88, "colour_CIELAB": {"L*": 91, "a*": -1, "b*": -2, "C*": 2}, "sunlight_absorbed_by_an_opaque_piece_percent": 19, "daylight_through_a_10_nm_film_percent": 10, "width_of_hyperbolic_range_eV": 0.0, "absorption_of_a_small_sphere_in_water_um2_per_um3": {"400 to 700 nm": 5.9, "700 to 1350 nm": 1.9}, "mean_interband_ε2_from_800_to_2500_nm": 66}, "ground_state": {"method": "r²SCAN", "program": "dft", "energy_above_hull_meV_per_atom": 204, "magnetic_order": "none"}, "notes_on_the_results": {"notes": ["The free electrons' plasma energy is 7.54 eV (7.1 across c and 8.3 along c). The plasmon is given for light polarised along c, where the crystal conducts best. With the transitions between bands, the lowest plasmon lies at 13.69 eV, where that polarisation's ε₁ rises through zero and ε₂, with the free electrons' part, is 0.04.", "For light polarised along c, the ε₂ of the transitions between bands is already over 1 at 0.3 eV, the lowest energy that is looked at, so no onset is given. A clear window, in which it stays under 1 just above the plasmon, is looked for only where the plasmon lies under 5 eV.", "At 633 nm, depending on the polarisation, it reflects 77% across c and 80% along c, a contrast of 2 points by the unrounded values.", "The absorption of a small sphere of it in water has no strong, clear peak between 0.5 and 5 eV, but rises to 65 μm² per μm³ by 5 eV. The sphere's plasmon needs ε₁ near −3.5 and a small ε₂."]}, "run_times": {"this_property": ["r²SCAN single point with independent-particle optics (6 atoms, 448 k-points, 60 bands, k·p interpolation between the k-points): 31 s on 4 vCPUs (AMD EPYC)."]}}